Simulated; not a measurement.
{"title": "A matched pair for the selective deposition of HfO₂: Hf(NMe₂)₄, with EtOH as the inhibitor, on oxidised TiN and on HfO₂", "precursor": "Hf(NMe₂)₄ [tetrakis(dimethylamido)hafnium]", "inhibitor": "EtOH [ethanol]", "co-reactant": "H₂O [water]", "series": ["Selective deposition: Hf(NMe₂)₄ [tetrakis(dimethylamido)hafnium], after EtOH [ethanol], on two surfaces. The first is each member in turn, and the second is amorphous HfO₂ with 6.7 OH per nm²", "Selective deposition: Hf(NMe₂)₄ [tetrakis(dimethylamido)hafnium], after each inhibitor, on two surfaces. The first is TiN(111), with a full layer of O in the places of the next N, and H on one O in three, and the second is amorphous HfO₂ with 6.7 OH per nm²"], "method": "Plane-wave PAW DFT, on periodic slabs. Learned potentials quenched any glass and proposed the poses and paths, and r²SCAN+rVV10 refined the lowest, so it gives the structures, bond lengths and charges. The other functionals' energies are single points on those structures, with hybrids only where the slab has a gap. A lower pose or path may exist, and only a few sorts of first reaction were searched. On a layer those were up to three sorts at what is left of the surface, and one attack on the inhibitor.", "known_errors": "Such calculations failed our test of whether they predict a measured selectivity. A kinetic rule, which we fixed beforehand, turned their energies into a call of growth on one surface, on the other, or with no selectivity. It was right for 22 of 50 published cases (44%), where always saying “no selectivity” is right for 25. Of the 25 selective cases it got 6 and had 3 backwards, and it called 9 of the other 25 selective. Where all the functionals agreed it was right for 19 of 38. On 24 further cases it got 11, as does that same guess. This tests the slabs, the energies and that rule together, and says nothing of any one energy's accuracy. The simpler comparisons of rates that are given here weren't tested themselves, and neither they nor the methods' agreement should be read as a forecast of whether or where a film grows. Each surface is one small, ideal patch, which is taken to stay as it is. A rate is that of the most reactive site that was found, however scarce, so a face with few such sites can seem as reactive as one with many. Steps, grain boundaries, dirt, later reactions, the precursor's decomposition in the gas and the growth of nuclei are left out, so a ratio of first steps' rates isn't a film's selectivity. This method's transition states missed our check against measurements: r²SCAN+rVV10 put 18 of 19, mostly of small molecules on silicon and metals, lower against the gas than experiments do, and was off by 0.38 eV on average (76% of their mean size, or 3.7 decades in a rate at 250 °C), and rev-vdW-DF2 by 0.30 eV (59%). A second check judged r²SCAN+rVV10's mean errors by pass marks that we fixed beforehand. Its measurements are mostly of small molecules, and its desorptions mostly of weakly bound ones, near 200 K. The 55 free-energy barriers to desorption from metals were 22% off, mostly too high, which passes, but is no better than guessing one value for all (rev-vdW-DF2 was 30% off, mostly too low, and misses). Without Au and Ag r²SCAN+rVV10's error is 32%, which would miss. The 31 on bare oxides and graphite were 18% off, which passes (rev-vdW-DF2 was 29% off, and misses). The 20 prefactors of desorption were 1.5 decades off, mostly too high, which only just passes, but is no better than guessing one value for all. The 16 free-energy barriers to a first reaction on metals were 26% off, mostly too low, which misses (rev-vdW-DF2 was 26% off, mostly too low, and misses). The 14 free-energy barriers to a layer's decomposition on metals were 51% off, mostly too high, which misses, and is no better than guessing one value for all (rev-vdW-DF2 was 50% off, and misses). The worst was four times too high, in a perfect layer that left its fragments no free site, and 3 more layers gave no value. The 10 chances that a precursor reacts at a collision were 4.2 decades off, too high in 8, which misses, and is no better than guessing one value for all (rev-vdW-DF2 was 4.0 decades off, too high in 8, and misses). About half of those references are our estimates from the dose that saturates a face, whereas the calculation is for its best site. The 12 chances that H₂ or CH₄ reacts at a collision with a metal were 1.6 decades off, too high in 12, which passes (rev-vdW-DF2 was 1.0 decades off, too high in 10, and passes). The 43 full layers' densities were 27% off, which misses. On metals the outcome was right for 42 of 43 molecules that react on heating, and 18 of 27 that leave whole, which misses. Another 5 of its slowest cases hadn't ended. No rate was checked for a precursor of Mo, Ru or Hf, on a native oxide, or for any precursor on a layer. Our oxidised TiN ends in a closed, ordered layer, in which each O is bonded to three Ti, with no terminal OH or open Ti. In r²SCAN+rVV10 at 250 °C, eight inhibitors reacted 3 to 26 decades more slowly on it than on our amorphous TiO₂, so a real, disordered oxide on TiN may be far more reactive.", "definitions": "Energies are electronic ones, in eV, with no zero-point term. A binding energy, a top and a reaction energy count from the surface and the molecule apart, and are negative where they lie lower. A reaction's top is its highest saddle, or what stands in for one, and its products may lie higher still. Its barrier is that top above the whole molecule's bound state, as it's given. No barrier was searched between that state and the gas or a path's start, so the desorption barrier is taken as the binding's size. A reaction's values are those of the site where its path was followed, and its product may lie lower at another. A table of the fastest reaction's rates takes each method's own fastest at each temperature. But on a layer each reaction's way in from the gas was followed too, and gives the top where it's the harder step. A layer's loss counts from the intact layer, with any co-reactant apart. It's that of one of the better-held molecules, so a weaker one may go sooner, and the last ones later. A method that has no value for it is given r²SCAN+rVV10's in the fates. Those and the uptakes are a freshly dosed layer's, before any co-reactant. A star marks what is bound to the surface, and ·H a molecule or ligand that has taken up a hydrogen.", "rates": {"about": "Rates are by transition-state theory, from each named method's energies on r²SCAN+rVV10's structures, with a value for each temperature. The spread is the range of the methods' logarithms. rev-vdW-DF2 and optB88-vdW are close kin, so their agreement shows little. Gases are ideal, with their translation, rigid rotation, symmetry number and spin. Calculated vibrations are r²SCAN+rVV10's harmonic ones, of the whole molecule and of the surface's light atoms that it engages. A small imaginary one counts as real, and any under 50 cm⁻¹ is raised to that. Estimated vibrations come from a rule of ours, which turns a gas's rigid motions into soft vibrations and is fitted to calculated ones, so their prefactors are only typical ones. On 919 calculated states, most of them outside that fit, it misses the free energy's thermal part by 12% on average (about 13-fold in a rate at 280 °C), and by far more with bulky ligands, so it's shifted to match a like calculated state where there is one. For a bulky precursor that is bonded or reacting on an insulator's layer, that shift instead comes from fits of ours to how tightly its structure is held, made on about 4,000 calculated states. With each face left out in turn, they miss those states' thermal part by 5% on average (about threefold in a rate at 250 °C). They're less sure in the most crowded states, and at a top that is no saddle. Every site is taken to cover 0.2 nm², to match the calculated one, to ignore its neighbours and to trap each molecule that strikes it while it's empty. Desorption follows from that by detailed balance. “At once” marks a constant over kT/h, about 10¹³ s⁻¹, where this theory fails and no spread is given. A reaction's rate is how fast an unreacted site is converted for good, if that were its only reaction. A product can fall back until its by-product leaves, or until a further step uses it up, which is assumed to take a second. Only the time that a site spends unreacted is counted, so a rate can exceed that step's. A reaction with no barrier, whose product lies below the bound molecule, is taken straight from the gas, with no wait as that molecule, so its rate is an upper limit. A layer's group that leaves as a molecule counts as lost only once it's in the gas. The rate includes the wait for a molecule, so it can't exceed the collisions, and methods that all reach that limit may still differ on the barrier. Tunnelling, other conformers and a weakly bound molecule's free gliding are left out, so the spread isn't the whole error. These are single steps on an ideal face, and not rates of growth.", "celsius": [150, 250, 350], "pressures_Pa": {"precursor": 10, "inhibitor": 100, "co-reactant": 100}}, "surfaces": {"oxidised TiN": {"is": "TiN(111), with a full layer of O in the places of the next N, and H on one O in three", "note": "The full, ordered layer is an idealised ending.", "work_function_eV": {"r²SCAN+rVV10": 3.53}}, "HfO₂": {"is": "amorphous HfO₂ with 6.7 OH per nm²", "note": "This is one patch of 1.2 nm² of one glass, whose sites differ from each other and from other patches'.", "slab's_band_edges_from_the_vacuum_eV": {"r²SCAN+rVV10": {"highest_filled": -5.69, "lowest_empty": -1.4}, "HSE06-D3(BJ)": {"highest_filled": -6.39, "lowest_empty": -1.07}}}}, "precursor_on_the_clean_surfaces": {"oxidised TiN": {"cell": "0.93 nm², 112 atoms before the gas, 3×3 k-points and 540 eV", "doubts": ["Some of these results are doubtful; see the notes after them."], "whole_molecule": {"held_by": "no bond or hydrogen bond, going by distances", "shortest_distances_Å": {"its H to the face's H": 2.07}, "bader_charge_of_the_bound_molecule_e": 0.02, "binding_energy_eV": {"r²SCAN+rVV10": -0.66, "rev-vdW-DF2": -0.55, "optB88-vdW": -0.79, "spread": "0.24 eV (36%)"}, "vibrations": "calculated", "desorption": {"log10_rate_constant_per_second": {"r²SCAN+rVV10": [11.6, 12.9, "at once"], "rev-vdW-DF2": ["at once", "at once", "at once"], "optB88-vdW": [10.1, 11.7, 12.7]}}}, "fastest_reaction_by_r²SCAN+rVV10_at_250_C": {"equation": "O–H* + Hf(NMe₂)₄ → O–Hf(NMe₂)₃* + HNMe₂, with further changes of bonds", "doubts": ["Some of these results are doubtful; see the notes after them."], "sort": "exchange of its NMe₂ with the face's O–H", "desorption_barrier_of_the_by_product_eV": "The products lie under 0.1 eV higher apart than where the path ended, which may be a strained state.", "vibrations": "calculated", "notes_on_the_results": {"doubts": ["No barrier was found on the path to its product, so its rate is an upper limit.", "Bonds other than its own changed too, and the energies include that.", "On its path the molecule comes near its periodic image, so the values include that contact."]}}, "notes_on_the_results": {"doubts": ["The search for poses also met a reacted state (Hf(NMe₂)₄ → HfC₈H₂₄N₄(H₂)*, with what it took from the face in brackets) at about -3.7 eV in r²SCAN+rVV10, below the bound molecule and every product on the surface that is given. No path to it is given, so the molecule may be held more firmly than these values and rates suggest."]}}, "HfO₂": {"cell": "1.19 nm², 105 atoms before the gas, 1×1 k-points and 540 eV", "doubts": ["Some of these results are doubtful; see the notes after them."], "whole_molecule": {"held_by": "1 bond between its Hf and the face's O, 1 bond between its N and the face's Hf and 1 hydrogen bond between its N and the face's H", "shortest_distances_Å": {"its Hf to the face's O": 2.13, "its N to the face's Hf": 2.33, "its N to the face's H": 1.88}, "its_most_stretched_bond": "Hf–N, by 11%", "bader_charge_of_the_bound_molecule_e": 0.07, "binding_energy_eV": {"r²SCAN+rVV10": -2.19, "rev-vdW-DF2": -1.83, "optB88-vdW": -2.14, "HSE06-D3(BJ)": -2.18, "ωB97M-V": -2.24, "spread": "0.41 eV (19%)"}, "vibrations": "calculated", "desorption": {"log10_rate_constant_per_second": {"r²SCAN+rVV10": [-2.5, 2.2, 5.5], "rev-vdW-DF2": [1.7, 5.7, 8.3], "optB88-vdW": [-1.9, 2.7, 5.9], "HSE06-D3(BJ)": [-2.4, 2.3, 5.5], "ωB97M-V": [-3.2, 1.7, 5.0], "spread": [4.9, 4.0, 3.3]}}}, "fastest_reaction_by_r²SCAN+rVV10_at_250_C": {"equation": "O–H* + Hf(NMe₂)₄ → O–Hf(NMe₂)₃* + HNMe₂", "doubts": ["Some of these results are doubtful; see the notes after them."], "sort": "exchange of its NMe₂ with the face's O–H", "lengths_at_its_top_Å": {"O–H, parting": 1.1, "H–N, forming": 1.5, "Hf–O, forming": 2.56}, "desorption_barrier_of_the_by_product_eV": {"r²SCAN+rVV10": 1.08, "rev-vdW-DF2": 0.94, "optB88-vdW": 1.08, "HSE06-D3(BJ)": 0.92, "ωB97M-V": 1.17, "spread": "0.25 eV (23%)"}, "vibrations": "calculated and estimated", "notes_on_the_results": {"doubts": ["Another proposed path, which might be lower, came to nothing in DFT."]}}, "other_reactions": [{"equation": "Hf(NMe₂)₄ → HfC₈H₂₄N₄(H)*, with what it took from the face in brackets", "no_result": "DFT followed it, but its top, its product or its rate was unsound, so its values are left out. As calculated it wasn't clearly faster than those that are given, though it might be."}, {"equation": "Hf(NMe₂)₄ → Hf(NMe₂)₃* + NMe₂*", "no_result": "DFT followed it, but its top, its product or its rate was unsound, so its values are left out. As calculated it wasn't clearly faster than those that are given, though it might be."}], "notes_on_the_results": {"doubts": ["The face has rearranged under the bound molecule, in that 1 of its Hf–O bonds parted. The binding includes that, and no barrier to it was searched for."]}}}, "inhibitor_on_the_clean_surfaces": {"oxidised TiN": {"cell": "0.93 nm², 112 atoms before the gas, 3×3 k-points and 540 eV", "whole_molecule": {"held_by": "1 hydrogen bond between its O and the face's H and 1 hydrogen bond between its H and the face's O", "shortest_distances_Å": {"its O to the face's H": 1.63, "its H to the face's O": 1.89}, "bader_charge_of_the_bound_molecule_e": 0.03, "binding_energy_eV": {"r²SCAN+rVV10": -0.79, "rev-vdW-DF2": -0.74, "optB88-vdW": -0.83, "spread": "0.09 eV (11%)"}, "vibrations": "calculated", "desorption": {"log10_prefactor_per_second_at_250_C": 16.7, "log10_rate_constant_per_second": {"r²SCAN+rVV10": [8.4, 10.0, 11.1], "rev-vdW-DF2": [9.0, 10.5, 11.5], "optB88-vdW": [7.9, 9.6, 10.7], "spread": [1.1, 0.9, 0.8]}}}, "fastest_reaction_by_r²SCAN+rVV10_at_250_C": {"equation": "OH* + EtOH → OEt* + H₂O", "sort": "condensation of its O–H with the face's O–H group", "lengths_at_its_top_Å": {"O–H, parting": 1.16, "H–O, forming": 1.15, "Ti–O, forming": 2.03}, "reaction_energy_with_the_by_product_in_the_gas_eV": {"r²SCAN+rVV10": -0.29, "rev-vdW-DF2": -0.3, "optB88-vdW": -0.37, "spread": "0.08 eV (28%)"}, "desorption_barrier_of_the_by_product_eV": {"r²SCAN+rVV10": 0.67, "rev-vdW-DF2": 0.6, "optB88-vdW": 0.63, "spread": "0.07 eV (10%)"}, "vibrations": "calculated", "log10_prefactor_per_second_at_250_C": 12.2}}, "HfO₂": {"cell": "1.19 nm², 105 atoms before the gas, 1×1 k-points and 540 eV", "whole_molecule": {"held_by": "1 bond between its O and the face's Hf and 1 hydrogen bond between its H and the face's O", "shortest_distances_Å": {"its O to the face's Hf": 2.28, "its H to the face's O": 1.73}, "its_most_stretched_bond": "O–H, by 4%", "bader_charge_of_the_bound_molecule_e": 0.01, "binding_energy_eV": {"r²SCAN+rVV10": -1.2, "rev-vdW-DF2": -1.04, "optB88-vdW": -1.2, "HSE06-D3(BJ)": -1.16, "ωB97M-V": -1.21, "spread": "0.17 eV (14%)"}, "vibrations": "calculated", "desorption": {"log10_prefactor_per_second_at_250_C": 17.5, "log10_rate_constant_per_second": {"r²SCAN+rVV10": [4.4, 7.0, 8.6], "rev-vdW-DF2": [6.4, 8.5, 10.0], "optB88-vdW": [4.5, 7.0, 8.7], "HSE06-D3(BJ)": [4.9, 7.3, 9.0], "ωB97M-V": [4.4, 6.9, 8.6], "spread": [2.0, 1.6, 1.4]}}}, "fastest_reaction_by_r²SCAN+rVV10_at_250_C": {"equation": "OH* + EtOH → OEt* + H₂O", "sort": "condensation of its O–H with the face's O–H group", "lengths_at_its_top_Å": {"O–H, parting": 1.18, "H–O, forming": 1.24, "Hf–O, forming": 2.22}, "reaction_energy_with_the_by_product_in_the_gas_eV": {"r²SCAN+rVV10": -0.07, "rev-vdW-DF2": -0.04, "optB88-vdW": -0.09, "HSE06-D3(BJ)": -0.12, "ωB97M-V": -0.05, "spread": "0.08 eV"}, "desorption_barrier_of_the_by_product_eV": {"r²SCAN+rVV10": 0.97, "rev-vdW-DF2": 0.82, "optB88-vdW": 0.91, "HSE06-D3(BJ)": 0.85, "ωB97M-V": 0.98, "spread": "0.16 eV (16%)"}, "vibrations": "calculated", "log10_prefactor_per_second_at_250_C": 13.0}, "other_reactions": [{"equation": "EtOH → OEt* + H*, by O–H scission", "r²SCAN+rVV10": {"reaction_energy_eV": -1.04}, "notes_on_the_results": {"doubts": ["At 250 °C its product mostly falls back."]}}]}}, "inhibitor_layers": {"oxidised TiN": {"no_layer": "No layer was built, since by r²SCAN+rVV10 the whole molecule leaves within a second even at 100 °C, and no reaction that was found would leave a lasting product within an hour at 1 kPa and up to 400 °C."}, "HfO₂": {"form": "a layer of C₂H₅O from EtOH, held by O–Hf bonds, in place of some of the face's OH (EtOH + OH* → C₂H₅O* + H₂O)", "molecules_in_the_cell": 7, "molecules_per_nm2": 5.9, "height_Å": 2.4, "bonds_to_the_face": {"O–Hf": {"for_each_molecule": 1.7, "mean_Å": 2.14}}, "share_of_the_face_hidden_from_above": 0.85, "widest_opening_from_above_Å": 3.0, "widest_opening_with_one_missing_Å": 3.3, "face's_protons_left_in_the_cell": {"O–H": 1}, "energy_of_adding_the_first_eV": {"r²SCAN+rVV10": -0.16, "rev-vdW-DF2": -0.15, "optB88-vdW": -0.19, "HSE06-D3(BJ)": -0.18, "ωB97M-V": -0.16, "spread": "0.04 eV (25%)"}, "loss_by_heat": {"equation": "C₂H₅O* + H* → EtOH", "reaction_energy_with_the_by_product_in_the_gas_eV": {"r²SCAN+rVV10": 1.13, "rev-vdW-DF2": 0.88, "optB88-vdW": 1.02, "HSE06-D3(BJ)": 1.08, "ωB97M-V": 1.12, "spread": "0.25 eV (22%)"}, "vibrations": "calculated", "log10_rate_per_molecule_per_second": {"r²SCAN+rVV10": [5.6, 8.0, 9.4], "rev-vdW-DF2": [8.4, 9.7, 10.4], "optB88-vdW": [6.9, 8.9, 10.0], "HSE06-D3(BJ)": [6.2, 8.4], "ωB97M-V": [5.7, 7.9]}, "notes_on_the_results": {"doubts": ["The step C₂H₅O* + H* → EtOH uses up a cell's 1 remaining acidic H, so by itself it can take at most 1 of its 7 molecules, and only thins the layer."]}}, "loss_by_H₂O": {"equation": "C₂H₅O* + H₂O → EtOH + OH*", "reaction_energy_with_the_by_product_in_the_gas_eV": {"r²SCAN+rVV10": 0.16, "rev-vdW-DF2": 0.16, "optB88-vdW": 0.26, "HSE06-D3(BJ)": 0.21, "ωB97M-V": 0.21, "spread": "0.10 eV (62%)"}, "vibrations": "calculated", "log10_rate_per_molecule_per_second": {"r²SCAN+rVV10": [3.8, 5.2, 5.0], "rev-vdW-DF2": [4.8, 4.5, 4.1], "optB88-vdW": [3.3, 4.5, 4.5], "HSE06-D3(BJ)": [4.3, 4.2, 3.9], "ωB97M-V": [3.2, 4.5]}}}}, "comparison": {"about": "These are calculated steps on ideal slabs, and no forecast of whether or where a film grows, even where the methods agree. A rule that we built on such steps called 22 of 50 published cases of selective deposition rightly (44%), where always saying “no selectivity” gets 25. What follows comes from the same states as the rates above. The precursor's uptake is how often an empty site gains it for at least a second. Where the bound molecule stays that long, every collision is assumed to count, less any that a calculated saddle before that state turns back. Otherwise it's the collisions times the chance of its likeliest reaction that leaves its central atom there. It has a range where a product can fall back or carry that atom off, or where the whole molecule, if it ignored its neighbours, would fill most sites but leaves within a second, as the further step that uses that state up takes a second or no time. Where r²SCAN+rVV10 has a by-product leave within that second, its calculated exit is the further step, and gives no range. By our own criterion the inhibitor stays where a lone molecule takes the layer's form within 100 s at 100 Pa, and then can't return to the gas within a second. A form that loses an H to a metal, or an acidic one to a bare metallic nitride's N or a metal's adsorbed O (whose hop to the metal is assumed), stays instead unless it's over 0.2 eV uphill in free energy, with that H adsorbed or gone as H₂ at 0.1 Pa, and always where we lack the H's energy. The layer is then taken to be complete, unless heat removes one of its molecules, or takes one over the top of a scission on a metal (other than a β hydrogen's), within a second, which may only thin it, and the precursor then has no rate. Nor has it where a form that wouldn't last crosses such a top, or loses one of two fragments other than H, sooner than it returns to the gas. Otherwise, where no form stays the surface is taken to be clean, though a few molecules may still break there, and where only another form does, whose layer wasn't calculated, the precursor has no rate. A layer is full by our own cut-off on what a further molecule gains, and a missing molecule's site is as it was before the inhibitor came. Further bonds, cross-links and reactions of a molecule's leftover ligands are left out, and only a few sorts of loss were searched. A form that has given off a by-product is assumed not to return, though on a hydroxylated oxide it might, by taking a neighbouring OH's proton.", "the_inhibitor's_fate": {"oxidised TiN": {"r²SCAN+rVV10": ["reacts too slowly to stay", "reacts too slowly to stay", "reacts too slowly to stay"], "rev-vdW-DF2": ["reacts too slowly to stay", "reacts too slowly to stay", "reacts too slowly to stay"], "optB88-vdW": ["reacts too slowly to stay", "reacts too slowly to stay", "reacts too slowly to stay"]}, "HfO₂": {"r²SCAN+rVV10": ["is thinned by heat", "is thinned by heat", "is thinned by heat"], "rev-vdW-DF2": ["is thinned by heat", "is thinned by heat", "is thinned by heat"], "optB88-vdW": ["is thinned by heat", "is thinned by heat", "is thinned by heat"], "HSE06-D3(BJ)": ["is thinned by heat", "is thinned by heat", "is thinned by heat"], "ωB97M-V": ["is thinned by heat", "is thinned by heat", "is thinned by heat"]}}, "log10_of_the_precursor's_uptake_on_oxidised TiN_over_that_on_HfO₂": {"without the inhibitor": {"r²SCAN+rVV10": [0.0, 0.0, 0.0], "rev-vdW-DF2": [0.0, 0.0, 0.2], "optB88-vdW": [0.0, 0.0, 0.0], "spread": [0.0, 0.0, 0.2]}}, "at_250_C": {"the inhibitor": "By r²SCAN+rVV10, on oxidised TiN the inhibitor reacts too slowly to stay, and on HfO₂ it is thinned by heat. On oxidised TiN that is the result of our closed, ordered layer of O, and a disordered oxide may well take the inhibitor up. On HfO₂ heat removes a better-held molecule of the layer in about 10^-8 s (C₂H₅O* + H* → EtOH, +1.1 eV), but that uses up the acidic H, and so only thins it. What that leaves can differ from the calculated gap. On HfO₂ H₂O removes a better-held molecule of the layer in about 10^-5 s (C₂H₅O* + H₂O → EtOH + OH*, +0.2 eV). What that leaves can differ from the calculated gap.", "without the inhibitor": "By r²SCAN+rVV10, on oxidised TiN the precursor is taken up by reacting (O–H* + Hf(NMe₂)₄ → O–Hf(NMe₂)₃* + HNMe₂, with further changes of bonds), at about 10^4 s⁻¹. On oxidised TiN DFT didn't search for a barrier on the way to that path's start, so the rate may be too high. On HfO₂ the precursor is taken up by reacting (O–H* + Hf(NMe₂)₄ → O–Hf(NMe₂)₃* + HNMe₂), at about 10^4 s⁻¹. Its calculated uptake is within tenfold on the two by all 3 methods. It's over 1 s⁻¹ on both by all 3 methods."}}, "run_times": {"about": "Measured hours of all the calculations that this pair draws on, most of which other records share. A card is a GPU.", "programs": ["dft", "dft", "PET-MAD-S 1.6.0", "simple-dftd3 1.7"], "r²SCAN+rVV10": {"core_hours": 899.54}, "rev-vdW-DF2": {"core_hours": 44.87}, "optB88-vdW": {"core_hours": 37.93}, "HSE06-D3(BJ)": {"core_hours": 29.49, "card_hours": 0.28}, "ωB97M-V": {"core_hours": 102.78, "card_hours": 0.59}, "searches, and other runs": {"core_hours": 480.21, "card_hours": 0.27}}}